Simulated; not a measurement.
{"formula": "AgCuAl2Se4", "space_group": "I-42m", "property": "band gap under pressure", "method": {"name": "r²SCAN, from cells of slightly less and more volume with the shape and atoms relaxed, at 0 K", "program": "dft", "known_error": "In our tests of r²SCAN on nine mostly stiff crystals without moments, the gap's dE/d ln V was on average 1.0 eV from the measured one and its dE/dP 7 meV per GPa, though a soft crystal's error per GPa can be many times that."}, "notes": ["The remaining notes are on the crystal's structure and ground state.", "r²SCAN puts Cu's and Ag's filled d levels too high, so such a compound's gap is typically 0.6 to 1.1 eV too narrow, and can close."], "values": {"gap_slope_with_pressure_meV_per_GPa": 63.4, "gap_slope_with_log_volume_eV": -4.21, "least_direct_gap_slope_with_log_volume_eV": -4.21, "hydrostatic_bulk_modulus_GPa": 66.4}, "structure": {"cell": {"a": 5.595, "c": 11.775}, "sites": [["Ag", "2a", 0, 0, 0], ["Cu", "2b", 0, 0, 0.5], ["Al", "4d", 0, 0.5, 0.25], ["Se", "8i", 0.2346, 0.2346, 0.368]], "relaxed_in": "r²SCAN", "starting_structure": "a calculated one from the Alexandria database"}, "ground_state": {"method": "r²SCAN", "program": "dft", "energy_above_hull_meV_per_atom": 34, "band_gap_eV": 1.09, "magnetic_order": "none"}, "notes_on_the_results": {"notes": ["With 2% less and more volume (steps of 0.02 in ln V), and the shape and atoms relaxed, the pressure changes by +1.39 and −1.26 GPa, which is a bulk modulus of 66.4 GPa. Each 1% of volume changes a by 0.32% and c by 0.37%.", "The r²SCAN gap changes by +85 meV when squeezed and by −83 meV when stretched, so dE/d ln V is −4.21 eV and dE/dP is 63.4 meV per GPa.", "The gap stays direct, so the least direct gap has nearly the same slope."]}, "run_times": {"this_property": ["r²SCAN relaxation in a fixed cell, 5 runs (8 atoms, 200 k-points): from 15 s (1 step) to 26 s (3 steps) on 4 vCPUs (AMD EPYC), summing to 1.7 min.", "r²SCAN single point with band energies, 3 runs (8 atoms, 75 k-points): from 12 s to 14 s (both of those: bands at 40 k-points) on 4 vCPUs (AMD EPYC), summing to 38 s.", "Together these used 9.4 vCPU-minutes."]}}